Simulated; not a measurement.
{"formula": "YNi11Si", "space_group": "C2/m", "property": "magnetocrystalline anisotropy and orbital moments", "method": {"name": "r²SCAN with spin–orbit coupling, in the projected form, by second variation, summed by tetrahedra, without the spins' canting", "program": "dft", "known_error": "On 20 ferromagnetic metals in our tests, given their measured structures and orders, it had the measured easy direction for 16 and the anisotropy constant within a factor of two for 10, but another order can reverse its sign. r²SCAN has no unique form for spins that can tilt. On 60 random magnets with small cells, in the DFT code but with smearing, older PAW data and coarser k-meshes, the spin–orbit part in its multicollinear form, which we trust less, differed from the projected form's by a median of 21%, and had the other sign for 6."}, "notes": ["The anisotropy is for 0 K, and includes the dipolar energy. We haven't tested the orbital moments against measurements.", "An element's sites are numbered as they come in the structure.", "The remaining notes are on the crystal's structure and ground state.", "r²SCAN can give a metal moments that are too large, or that the real one lacks, and can choose the wrong order."], "caution": "Some of these results are doubtful; see the notes after them.", "values": {"anisotropy_constant_MJ_per_m3": 0.077, "anisotropy_energy_meV_per_magnetic_atom": 0.0074, "easy_axis": "[101]", "hard_axis": "[1 0 −0.42]", "direction_is_clear_of_the_k_point_error": false, "spin_magnetisation_T": 0.41, "orbital_moments_μB": {"spins along [101]": {"Y": -0.005, "Ni1": 0.013, "Ni2": 0.045, "Ni3": 0.025, "Ni4": 0.047}, "spins along b": {"Y": -0.003, "Ni1": 0.008, "Ni2": 0.045, "Ni3": 0.029, "Ni4": 0.053}}}, "structure": {"cell": {"a": 4.619, "b": 11.499, "c": 6.156, "beta": 110.16}, "sites": [["Y", "2a", 0, 0, 0], ["Ni", "2c", 0, 0, 0.5], ["Ni", "4e", 0.25, 0.25, 0], ["Ni", "8j", 0.1029, 0.3877, 0.2289], ["Ni", "8j", 0.1661, 0.178, 0.3536], ["Si", "2d", 0, 0.5, 0.5]], "relaxed_in": "r²SCAN", "starting_structure": "a calculated one from the Alexandria database"}, "ground_state": {"method": "r²SCAN", "program": "dft", "energy_above_hull_meV_per_atom": 42, "magnetic_order": "ferromagnetic"}, "notes_on_the_results": {"notes": ["Spin–orbit coupling is added to the collinear state by second variation. In r²SCAN the spin moments within atomic spheres are Y −0.07, Ni1 0.27, Ni2 0.68, Ni3 0.47, Ni4 0.66 μB.", "The easiest direction comes out as [101]. Spins along b cost 0.0074 meV per magnetic atom more, and along [1 0 −0.42], the hardest, 0.0619. The barrier between the first two is K = 0.077 MJ/m³, to within about 0.040 from the k-points and how they are summed. K is too near its error, so which direction is easier isn't settled.", "In meV per magnetic atom, the energy along b less that along [101] is made of +0.0135 from spin–orbit coupling in second variation with smearing, −0.0077 from removing the smearing and +0.0017 from the dipolar fields between the atoms (without a sample's shape). Half the change in each element's spin–orbit energy is Y −0.0007, Ni +0.0136, Si −0.0001. That splits what two elements cause together equally between them, and would add up to the first part if second order were exact. The shares leave out what removing the smearing adds, so they are at best a rough guide to which element causes the anisotropy.", "Orbital moments are means over a site's atoms, projected on orthogonalised (Löwdin) atomic orbitals, in second variation, and positive where parallel to the atom's spin.", "The anisotropy field 2|K|/M would be 0.48 T and the hardness 0.77, but no field, magnetic hardness or energy product is given as a value, since K's sign isn't settled.", "The dipolar part is summed over the spin density of the run without spin–orbit coupling. It leaves out each atom's field on itself, taking an atom to be all the points that lie nearest to it.", "In its projected form, r²SCAN sees the spin density only along the direction that is being tested, so a tilt of the spins away from that direction has no exchange field. Symmetry lets the spins cant when they lie along some of these directions. The projected form leaves out the energy of that canting, which can exceed the whole anisotropy, and reverse its sign.", "The finest k-mesh has 1,920 points. The directions' energies are summed on it by tetrahedra, which have no smearing but converge more slowly with the k-mesh. The density, the spin and orbital moments and the elements' shares have a Gaussian smearing of 0.1 eV. The PAW data and the cutoff, of 528 eV, are the defaults of the DFT code."]}, "run_times": {"this_property": ["r²SCAN single point (13 atoms, 240 k-points, spin-polarised): 41 s on 8 vCPUs (Intel Xeon).", "NumPy and SciPy, dipolar sum over the spin density: 5 s on 8 vCPUs (Intel Xeon).", "r²SCAN single point with force-theorem magnetic anisotropy, continued from the converged state (13 atoms, 240 k-points, 1,920-point k-mesh for the non-self-consistent bands, spin-polarised): 7.2 min on 8 vCPUs (Intel Xeon).", "Together these used 64 vCPU-minutes."]}}